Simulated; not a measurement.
{"formula": "CuGaSe2", "space_group": "I-42d", "property": "relaxed structure and ground state", "method": {"name": "LAK", "program": "VASP 6.6.1", "in_general": "The crystal is relaxed with density functional theory in VASP, a plane-wave PAW code, using LAK, a meta-GGA functional, with spin. DFT starts from a learned potential's guess (PET-MAD or PET-OMat) where that lies near the starting structure, and from the starting structure too where the guess goes far. A few collinear magnetic orders are tried wherever a moment survives, and the relaxation keeps the starting symmetry unless such an order lowers it. All this is at 0 K, for perfectly ordered crystals, without zero-point energy, spin–orbit coupling, a Hubbard U or long-range dispersion forces. VASP gives the energies, forces and stresses, and our own optimiser moves the atoms and the cell, with the stress corrected for the finite cutoff."}, "values": {"volume_Å3_per_atom": 22.99, "density_g_per_cm3": 5.26, "formation_energy_eV_per_atom": -0.614, "band_gap_eV": 0.67, "least_direct_gap_eV": 0.67, "magnetic_order": "none"}, "structure": {"cell": {"a": 5.717, "c": 11.252}, "sites": [["Cu", "4a", 0, 0, 0], ["Ga", "4b", 0, 0, 0.5], ["Se", "8d", 0.2502, 0.25, 0.125]], "relaxed_in": "LAK", "starting_structure": "a measured one from the Crystallography Open Database", "before_relaxation": {"space_group": "I-42d", "cell": {"a": 5.619, "c": 11.026}, "sites": [["Cu", "4a", 0, 0, 0], ["Ga", "4b", 0, 0, 0.5], ["Se", "8d", 0.2506, 0.25, 0.125]]}}, "measured": ["Measured at 293 K: a = 5.619 Å and c = 11.026 Å (Souilah et al., Journal of Solid State Chemistry, 2010; COD 1563485). The relaxed volume is 5.6% larger. In the measured cell, the relaxed fractional coordinates put every atom within 0.01 Å of its measured place."], "notes_on_the_results": {"notes": ["Relaxed CuGaSe₂: space group I-42d, 8 atoms in the primitive cell, 22.99 Å³ per atom, 5.26 g/cm³", "Neighbours: Cu has 4 Se at 2.46 Å [CuSe₄ tetrahedron]. Ga has 4 Se at 2.46 Å [GaSe₄ tetrahedron]. Se has 2 Ga at 2.46 Å and 2 Cu at 2.46 Å.", "Formation energy: −0.614 eV per atom, from fcc Cu (space group Fm-3m), α-Ga (space group Cmce) and trigonal Se (space group P3_121).", "Magnetism: no moments survive from a start with parallel spins.", "Band gap (LAK): 0.67 eV, direct, at Γ."]}, "run_times": {"this_calculation": ["VASP, LAK single point, 3 runs (8 atoms): from 2.9 min (128 k-points) to 3.1 min (32 k-points, spin-polarised, light settings) on 4 vCPUs (AMD EPYC), summing to 9.1 min.", "The learned potential PET-OMat, finite-difference Hessian to precondition DFT's relaxation (8 atoms): 10 s on 4 vCPUs (AMD EPYC).", "VASP, LAK relaxation (8 atoms, 75 k-points, 4 steps): 7.7 min on 4 vCPUs (AMD EPYC).", "VASP, LAK single point with band energies (8 atoms, 147 k-points, bands at 73 k-points): 8.6 min on 4 vCPUs (AMD EPYC).", "Together these used 1.7 vCPU-hours."]}}